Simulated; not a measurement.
{"material": "amorphous SiO₂/largely crystalline HfO₂ with an oxide layer of 50% Sc and 50% V", "family": "dipole layers between amorphous silica and largely crystalline hafnia", "design": {"dopant": "Sc", "codopant": "V", "share": 50}, "added_cations_1e14_per_cm2": {"Sc": 3.63, "V": 3.63}, "method": "Learned potentials made this structure. NEP89 quenched the two films, and PET-MAD relaxed them, and then, with every mass set to 25 u, melted the middle of the stack at 5000 K, held it at 3200 K for 4.5 ps, cooled it to 1400 K in 9 ps and then to 100 K, and relaxed it. r²SCAN at 500 eV (PAW, Γ point, dipole correction) then relaxed it for up to 12 steps, towards 0.12 eV/Å. Atoms tagged 0 stayed where the potentials put them, and those tagged 2 moved as one body. The undoped stacks' and crystalline oxides' values were calculated beforehand in the DFT code, with the same PAW files. A threshold shift is the vacuum step of a blank, which is the same stack with a layer of HfO₂, less this stack's.", "check_against_measurements": "This method missed its check: for six elements, differences between mean shifts were 0.32 V off, where 0.25 was allowed and predicting no change gives 0.44. That supports a large change's direction, and not its size. The other quantities are unchecked. Measured with Sc alone, in other stacks: −0.05 V for a whole film of its oxide, with fixed charge taken out (Adachi et al., ECS Transactions 11(4), 157, 2007). No measured shift was compared for V.", "limits": "There is no silicon channel, gate metal or fixed charge, and the layer was put at the interface by hand. The potentials have no explicit long-range electrostatics. PET-MAD's energies favour large dipoles more than r²SCAN's do, so it probably exaggerates differences between layers. The slab's free faces can set its gap. The melt's height is fixed by an assumed volume for each oxide, which the added thickness mostly repeats.", "note": "This is one small glass. Its step scatters from glass to glass by 0.6 to 1.2 V, depending on the layer, so only the mean of many is a prediction. A state's shares are as the DFT code divides it among the atoms, and another division would give other shares.", "zero_of_the_shifts": "The blank only adds HfO₂ to HfO₂, which should shift nothing, yet its vacuum step lies 0.26 ± 0.05 V from that of the stack with no layer, for an unknown cause. So the zero of these shifts is unsure by about that much, and those from the blank were mostly more negative than the measured ones. This layer's mean shift is negative from the blank and positive from the stack with no layer, so the calculation doesn't show which way it moves a threshold.", "threshold_shift_of_all_cells_V": {"mean": -0.174, "standard_error": 0.071, "cells": 126, "mean_from_the_stack_with_no_layer": 0.092}, "r2SCAN": {"vacuum_step_hafnia_less_silica_eV": -0.901, "slab_gap_eV": 2.108, "highest_filled_state_shares": {"O": 0.95, "Si": 0.0, "Hf": 0.05, "V": 0.0, "Sc": 0.0}, "lowest_empty_state_shares": {"O": 0.28, "Si": 0.01, "Hf": 0.01, "V": 0.69, "Sc": 0.02}, "threshold_shift_V": -0.789, "largest_force_left_eV_per_angstrom": 0.052, "dopants": {"Sc": {"effective_coordination_number": 4.67, "oxygen_bond_angstrom": 2.043, "share_of_its_oxygens_on_Si": 0.28, "share_of_its_oxygens_on_Hf": 0.5}, "V": {"effective_coordination_number": 3.87, "oxygen_bond_angstrom": 1.713, "share_of_its_oxygens_on_Si": 0.19, "share_of_its_oxygens_on_Hf": 0.5}}, "Si_O_Si_bridges": 44, "oxygens_on_one_Si": 8, "O_O_bonds": 0}, "structure_from_the_learned_potentials": {"cell_angstrom": [10.5, 10.5, 29.0], "elements": "O O O O O O O O O Si O O Si Si O Si Si Si O O O O O O O Si O O O O O Si O O O O O O O O O O Si Si Si O Si O O O Si O O O Si Si O O Si Si Si O Si O Si Si O O Si O Si Si O Hf O O O O O O O Hf Hf O O O Hf Hf O Hf O O O Hf Hf O Hf O O O Hf O O O O O O Hf O O O O Hf O O Hf O Hf Hf O O O O Hf O Hf O O O O O Hf O Hf Hf O Hf Hf O Hf O Hf O O O O O O O V O O O O O O Sc V V O Sc O O Sc V O Sc O", "tags": "100100010010101110101101110110001101111000110010000000101110111110110000222121121221112121122211111112121211212221111122122112111222221221222122111111111111111111111111", "positions_angstrom": [[1.582, 5.853, 9.669], [7.977, 2.748, 6.707], [0.426, 9.484, 7.29], [5.819, 2.0, 16.479], [2.584, 2.646, 5.58], [4.185, 0.449, 6.041], [9.515, 9.741, 5.103], [10.394, 2.506, 14.49], [2.039, 4.202, 7.606], [7.746, 1.691, 7.903], [1.607, 2.014, 12.65], [6.371, 1.012, 7.446], [1.149, 2.818, 11.296], [0.568, 9.525, 5.663], [6.459, 5.954, 11.225], [5.056, 4.315, 9.082], [1.184, 8.167, 12.971], [9.56, 9.828, 8.077], [6.589, 9.965, 9.973], [1.297, 8.131, 5.166], [8.614, 6.209, 9.945], [4.104, 0.575, 9.59], [8.597, 4.931, 5.466], [7.947, 8.354, 11.521], [7.733, 2.248, 9.423], [1.779, 5.88, 11.273], [0.085, 3.268, 6.078], [8.45, 6.238, 12.793], [5.077, 3.952, 10.686], [8.351, 9.051, 7.322], [9.152, 0.88, 7.907], [5.559, 10.349, 6.699], [2.107, 2.32, 10.082], [0.74, 6.874, 12.022], [2.138, 6.81, 7.342], [10.046, 2.615, 10.97], [9.329, 9.483, 9.651], [6.026, 0.158, 14.664], [3.269, 6.469, 11.596], [9.245, 4.48, 8.05], [2.243, 1.184, 7.732], [7.773, 6.522, 7.417], [7.892, 6.669, 11.323], [3.77, 8.026, 11.806], [9.147, 3.828, 6.541], [1.614, 5.299, 5.283], [3.192, 1.789, 8.98], [8.038, 7.598, 5.08], [1.598, 0.23, 5.33], [6.657, 4.666, 8.677], [1.607, 3.85, 6.088], [4.051, 5.562, 8.6], [10.165, 6.702, 6.446], [6.602, 9.758, 5.559], [8.44, 2.245, 10.895], [1.216, 6.734, 6.006], [6.948, 2.132, 20.272], [4.785, 8.19, 13.028], [5.038, 9.741, 9.493], [2.69, 1.112, 6.163], [6.215, 4.395, 11.756], [10.393, 9.105, 13.112], [8.047, 9.776, 10.629], [4.383, 8.58, 10.4], [1.48, 2.285, 14.225], [8.066, 5.465, 8.597], [4.293, 2.949, 8.52], [8.32, 0.674, 11.44], [8.619, 6.443, 6.044], [5.19, 9.317, 7.931], [2.451, 5.576, 8.354], [8.099, 9.102, 5.71], [5.578, 3.954, 22.102], [4.108, 7.455, 23.49], [2.813, 2.208, 23.865], [4.292, 5.691, 19.992], [5.255, 9.204, 23.915], [7.103, 7.478, 18.511], [8.158, 3.968, 15.131], [8.108, 3.956, 21.912], [8.302, 1.152, 15.653], [6.695, 5.704, 22.393], [1.444, 2.208, 22.39], [1.824, 5.681, 20.249], [6.967, 5.692, 20.268], [1.751, 7.685, 18.1], [1.445, 9.206, 22.388], [0.861, 7.2, 16.22], [0.006, 2.204, 23.916], [3.186, 0.48, 19.843], [4.607, 7.437, 18.25], [2.814, 9.209, 23.862], [2.812, 5.711, 23.864], [4.108, 0.454, 23.492], [8.345, 3.994, 19.861], [9.453, 7.372, 15.351], [3.059, 4.041, 19.762], [4.135, 9.141, 20.079], [2.728, 5.878, 16.418], [9.473, 2.326, 19.918], [5.654, 9.174, 18.717], [2.858, 7.456, 21.905], [1.658, 9.304, 20.217], [5.253, 5.704, 23.915], [9.579, 7.761, 17.843], [8.062, 5.707, 23.869], [2.019, 1.006, 15.085], [5.696, 2.297, 18.624], [0.328, 3.957, 22.103], [4.536, 3.996, 18.202], [0.329, 7.457, 22.102], [0.006, 9.206, 23.915], [9.359, 7.456, 23.495], [7.058, 3.927, 18.355], [2.422, 8.882, 12.195], [5.752, 5.656, 18.517], [9.455, 9.109, 20.076], [7.815, 7.631, 16.589], [4.107, 3.954, 23.493], [8.108, 0.456, 21.911], [6.911, 9.403, 20.26], [8.064, 2.208, 23.87], [8.11, 7.455, 21.911], [0.384, 9.198, 18.639], [1.623, 7.57, 14.427], [6.696, 2.206, 22.395], [6.438, 9.222, 16.663], [2.025, 0.439, 18.006], [1.723, 2.146, 20.202], [2.858, 0.457, 21.906], [5.58, 0.456, 22.103], [9.361, 0.455, 23.494], [0.329, 0.456, 22.099], [1.443, 5.708, 22.389], [3.045, 7.349, 19.709], [5.255, 2.205, 23.92], [6.696, 9.206, 22.392], [8.38, 0.484, 19.784], [5.582, 7.455, 22.102], [9.358, 3.956, 23.497], [8.064, 9.209, 23.868], [8.563, 7.267, 19.863], [2.856, 3.956, 21.909], [0.005, 5.706, 23.918], [9.911, 0.418, 18.344], [6.705, 5.988, 16.45], [9.709, 2.982, 17.175], [7.035, 7.774, 14.587], [4.215, 2.279, 20.056], [6.708, 0.646, 16.163], [3.544, 9.416, 15.991], [9.506, 5.567, 19.657], [5.862, 4.548, 13.31], [7.164, 0.605, 18.144], [4.661, 0.446, 18.399], [1.865, 3.652, 17.966], [8.823, 8.07, 13.584], [9.117, 2.733, 15.651], [2.207, 10.318, 16.33], [0.801, 9.36, 16.352], [5.277, 8.836, 14.773], [2.255, 3.524, 14.934], [0.355, 5.172, 16.185], [7.072, 5.527, 14.444], [1.874, 4.484, 16.399], [7.544, 3.381, 11.668], [0.465, 2.108, 18.624], [1.48, 4.353, 11.715]]}, "structure_after_r2SCAN": {"cell_angstrom": [10.5, 10.5, 29.0], "elements": "O O O O O O O O O Si O O Si Si O Si Si Si O O O O O O O Si O O O O O Si O O O O O O O O O O Si Si Si O Si O O O Si O O O Si Si O O Si Si Si O Si O Si Si O O Si O Si Si O Hf O O O O O O O Hf Hf O O O Hf Hf O Hf O O O Hf Hf O Hf O O O Hf O O O O O O Hf O O O O Hf O O Hf O Hf Hf O O O O Hf O Hf O O O O O Hf O Hf Hf O Hf Hf O Hf O Hf O O O O O O O V O O O O O O Sc V V O Sc O O Sc V O Sc O", "tags": "100100010010101110101101110110001101111000110010000000101110111110110000222121121221112121122211111112121211212221111122122112111222221221222122111111111111111111111111", "positions_angstrom": [[1.588, 5.844, 9.671], [7.977, 2.748, 6.707], [0.426, 9.484, 7.29], [5.847, 2.03, 16.394], [2.584, 2.646, 5.58], [4.185, 0.449, 6.041], [9.515, 9.741, 5.103], [10.439, 2.442, 14.396], [2.039, 4.202, 7.606], [7.746, 1.691, 7.903], [1.666, 1.975, 12.573], [6.371, 1.012, 7.446], [1.164, 2.817, 11.264], [0.568, 9.525, 5.663], [6.468, 5.963, 11.221], [5.058, 4.316, 9.076], [1.25, 8.165, 12.972], [9.56, 9.828, 8.077], [6.596, 9.973, 9.97], [1.297, 8.131, 5.166], [8.62, 6.214, 9.934], [4.108, 0.572, 9.585], [8.597, 4.931, 5.466], [7.966, 8.357, 11.506], [7.734, 2.248, 9.418], [1.796, 5.869, 11.274], [0.085, 3.268, 6.078], [8.479, 6.23, 12.762], [5.085, 3.958, 10.677], [8.351, 9.051, 7.322], [9.152, 0.88, 7.907], [5.559, 10.349, 6.699], [2.121, 2.355, 10.042], [0.778, 6.881, 12.024], [2.138, 6.81, 7.342], [10.06, 2.611, 10.94], [9.334, 9.485, 9.649], [6.007, 0.144, 14.614], [3.296, 6.439, 11.578], [9.245, 4.48, 8.05], [2.243, 1.184, 7.732], [7.773, 6.522, 7.417], [7.902, 6.675, 11.311], [3.824, 7.986, 11.797], [9.147, 3.828, 6.541], [1.614, 5.299, 5.283], [3.205, 1.79, 8.969], [8.038, 7.598, 5.08], [1.598, 0.23, 5.33], [6.657, 4.666, 8.677], [1.607, 3.85, 6.088], [4.051, 5.562, 8.6], [10.165, 6.702, 6.446], [6.602, 9.758, 5.559], [8.453, 2.248, 10.884], [1.216, 6.734, 6.006], [7.008, 2.144, 20.187], [4.861, 8.11, 13.001], [5.047, 9.741, 9.493], [2.69, 1.112, 6.163], [6.228, 4.396, 11.742], [10.469, 9.115, 13.113], [8.054, 9.783, 10.625], [4.417, 8.565, 10.393], [1.53, 2.234, 14.149], [8.066, 5.465, 8.597], [4.306, 2.946, 8.508], [8.328, 0.682, 11.434], [8.619, 6.443, 6.044], [5.19, 9.317, 7.931], [2.451, 5.576, 8.354], [8.099, 9.102, 5.71], [5.641, 3.966, 22.022], [4.172, 7.467, 23.41], [2.876, 2.22, 23.785], [4.352, 5.695, 19.917], [5.318, 9.216, 23.835], [7.15, 7.496, 18.438], [8.22, 3.954, 15.025], [8.171, 3.968, 21.832], [8.308, 1.12, 15.526], [6.758, 5.716, 22.313], [1.507, 2.22, 22.31], [1.885, 5.683, 20.158], [7.026, 5.708, 20.185], [1.798, 7.683, 18.04], [1.508, 9.218, 22.308], [0.912, 7.16, 16.196], [0.069, 2.216, 23.836], [3.245, 0.491, 19.765], [4.65, 7.438, 18.172], [2.877, 9.221, 23.782], [2.875, 5.723, 23.784], [4.171, 0.466, 23.412], [8.397, 4.008, 19.783], [9.503, 7.321, 15.298], [3.114, 4.044, 19.68], [4.192, 9.149, 20.006], [2.785, 5.846, 16.368], [9.528, 2.35, 19.813], [5.694, 9.17, 18.644], [2.922, 7.468, 21.825], [1.716, 9.325, 20.139], [5.316, 5.716, 23.835], [9.634, 7.755, 17.774], [8.126, 5.719, 23.789], [2.073, 0.944, 14.983], [5.751, 2.31, 18.542], [0.391, 3.969, 22.023], [4.584, 4.008, 18.121], [0.392, 7.469, 22.022], [0.07, 9.218, 23.835], [9.422, 7.468, 23.415], [7.114, 3.939, 18.269], [2.497, 8.859, 12.201], [5.801, 5.661, 18.44], [9.507, 9.111, 20.011], [7.868, 7.639, 16.528], [4.17, 3.966, 23.413], [8.172, 0.468, 21.831], [6.964, 9.426, 20.17], [8.128, 2.22, 23.79], [8.173, 7.467, 21.831], [0.426, 9.197, 18.584], [1.689, 7.551, 14.417], [6.759, 2.218, 22.315], [6.479, 9.229, 16.599], [2.079, 0.433, 17.912], [1.782, 2.145, 20.114], [2.921, 0.469, 21.826], [5.643, 0.468, 22.023], [9.424, 0.467, 23.414], [0.393, 0.468, 22.019], [1.507, 5.72, 22.309], [3.103, 7.351, 19.635], [5.318, 2.217, 23.84], [6.759, 9.218, 22.312], [8.427, 0.5, 19.702], [5.645, 7.467, 22.022], [9.421, 3.968, 23.417], [8.127, 9.221, 23.788], [8.612, 7.273, 19.788], [2.919, 3.968, 21.829], [0.069, 5.718, 23.838], [9.964, 0.414, 18.283], [6.734, 6.006, 16.386], [9.774, 2.934, 17.044], [7.114, 7.796, 14.544], [4.28, 2.288, 19.973], [6.717, 0.66, 16.095], [3.587, 9.373, 15.963], [9.559, 5.578, 19.577], [5.881, 4.537, 13.295], [7.223, 0.638, 18.042], [4.716, 0.45, 18.316], [1.923, 3.632, 17.88], [8.898, 8.06, 13.552], [9.15, 2.685, 15.536], [2.245, 10.285, 16.26], [0.835, 9.337, 16.288], [5.319, 8.81, 14.746], [2.299, 3.485, 14.843], [0.415, 5.14, 16.119], [7.116, 5.525, 14.404], [1.935, 4.448, 16.314], [7.566, 3.398, 11.64], [0.518, 2.106, 18.535], [1.477, 4.346, 11.713]]}, "run_times": ["melt and quench of 2 cells with the learned potential PET-MAD, 64 runs (168 atoms): 1,994 to 5,073 s each on 4 vCPUs (AMD EPYC, Intel Xeon).", "r²SCAN relaxation, 128 runs (168 atoms): 128 to 999 s each on 16 vCPUs (AMD EPYC, Intel Xeon).", "HSE06 single point, 4 runs (168 atoms): 721 to 1,553 s each on 16 vCPUs (AMD EPYC, Intel Xeon)."]}